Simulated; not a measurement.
{"formula": "CaRh3SnSi", "space_group": "P-6m2", "property": "Bader charges", "method": {"name": "r²SCAN, with Bader's analysis of the density", "program": "our DFT code", "known_error": "In our tests on over 100 crystals, our DFT code's and VASP's mean charges of an element differed by 0.01 e in the median, and by about 0.3 e at most, in perchlorates, where our DFT code's match a calculation with all the electrons."}, "notes": ["A Bader charge is not an oxidation state: in a salt it's usually smaller, and in an alloy it also counts how the atoms share the space.", "Our own script averages the atoms' charges, and gives any maximum of the density on a bond between two like atoms of a non-metal or metalloid to those atoms.", "Electrons between the atoms, as in an electride, count as an atom's unless the density has a maximum there.", "The values leave out spin–orbit coupling."], "structure": {"cell": {"a": 5.77, "c": 3.76}, "sites": [["Ca", "1a", 0, 0, 0], ["Rh", "3k", 0.5107, 0.4893, 0.5], ["Sn", "1c", "1/3", "2/3", 0], ["Si", "1e", "2/3", "1/3", 0]], "relaxed_in": "r²SCAN", "starting_structure": "a calculated one from the Open Quantum Materials Database"}, "values": {"mean_charges_e": {"Ca": 1.46, "Rh": -0.82, "Sn": 0.43, "Si": 0.58}, "mean_basin_volumes_Å3": {"Ca": 14.3, "Rh": 21.0, "Sn": 17.9, "Si": 13.0}}, "ground_state": {"method": "r²SCAN", "program": "our DFT code", "energy_above_hull_meV_per_atom": 73, "magnetic_order": "none"}, "run_times": {"this_property": ["Our DFT code, r²SCAN single point with Bader charges (6 atoms, 1,053 k-points): 17 s on 4 vCPUs (AMD EPYC)."]}}